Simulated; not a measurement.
{"formula": "ScAu", "space_group": "Pm-3m", "property": "relaxed structure and ground state", "method": {"name": "revPBE+D3", "program": "dft", "in_general": "The crystal is relaxed with density functional theory in a plane-wave PAW code, using revPBE+D3, with spin. That is revPBE, a GGA functional, with the D3(BJ) correction for dispersion forces. DFT starts from a learned potential's guess (PET-MAD or PET-OMat) where that lies near the starting structure, and from the starting structure too where the guess goes far. A few collinear magnetic orders are tried wherever a moment survives, and the relaxation keeps the starting symmetry unless such an order lowers it. All this is at 0 K, for perfectly ordered crystals, without zero-point energy, spin–orbit coupling or a Hubbard U."}, "structure": {"cell": {"a": 3.339}, "sites": [["Sc", "1a", 0, 0, 0], ["Au", "1b", 0.5, 0.5, 0.5]], "relaxed_in": "revPBE+D3", "starting_structure": "a measured one from the Crystallography Open Database", "before_relaxation": {"space_group": "Pm-3m", "cell": {"a": 3.37}, "sites": [["Sc", "1a", 0, 0, 0], ["Au", "1b", 0.5, 0.5, 0.5]]}}, "values": {"volume_Å3_per_atom": 18.61, "density_g_per_cm3": 10.79, "formation_energy_eV_per_atom": -0.831, "band_gap_eV": 0.0, "magnetic_order": "none"}, "measured": ["Measured at an unlisted temperature: a = 3.370 Å (Transactions of the Metallurgical Society of AIME 224, 1082, 1962; COD 1510291). The relaxed volume is 2.7% smaller."], "notes_on_the_results": {"notes": ["Relaxed ScAu: space group Pm-3m, 2 atoms in the primitive cell, 18.61 Å³ per atom, 10.79 g/cm³", "Neighbours: Sc has 8 Au at 2.89 Å and 6 Sc at 3.34 Å. Au has 8 Sc at 2.89 Å and 6 Au at 3.34 Å.", "Formation energy: −0.831 eV per atom, from hcp Sc (space group P6_3/mmc) and fcc Au (space group Fm-3m).", "Magnetism: no moments. No lower state came from starting with parallel or opposed spins.", "Band gap (revPBE+D3): none, so it is a metal. The density of states at the Fermi level, averaged over about 0.1 eV, is 0.73 per eV per atom."]}, "run_times": {"this_calculation": ["revPBE+D3 single point, 9 runs: from 1 s (2 atoms, 256 k-points, spin-polarised) to 8 s (4 atoms, 1,024 k-points, spin-polarised, light settings) on 4 vCPUs (AMD EPYC), summing to 23 s.", "revPBE+D3 relaxation, 2 runs (2 atoms): 5 s (2,916 k-points, 6 steps) and 5 s (5,488 k-points, 4 steps) on 4 vCPUs (AMD EPYC).", "revPBE+D3 single point with band energies (2 atoms, 1,372 k-points, bands at 204 k-points): 2 s on 4 vCPUs (AMD EPYC).", "s-dftd3, D3 dispersion energies at several volumes (2 atoms): 1 s on 4 vCPUs (AMD EPYC).", "Together these used 2.4 vCPU-minutes."]}}